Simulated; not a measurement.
{"formula": "Ca4PtIn", "space_group": "C2/c", "property": "orbital make-up of the electronic states", "method": {"name": "r²SCAN, with Löwdin's projections of the states", "program": "our DFT code", "known_error": "In our tests on 61 crystals, our DFT code and VASP agreed within 0.05 eV on a centre and 1 point on a share nine times in ten, but another choice of orbitals often changes a share by 10 to 60% of itself, and typically moves a centre by 0.1 eV, or by 0.3 for an early metal's d and 0.7 for a metal's p."}, "notes": ["Our DFT code projects the states on free atoms' orbitals, made orthogonal by Löwdin's method, and our own script averages over energy, so counts and shares are approximate.", "A shell's centre is the mean energy of the middle 80% of its filled states, over all its element's atoms, and its marks are the means around their 10% and 90% points. Its count includes its share of the bonds, so a formally empty shell has one too.", "Energies are from the Fermi level, and states are counted down to −12 eV, or −17 for In 5s and In 5p. A shell may have gaps between its marks, so its centre is a mean and needn't be a level. Weight in a distant band can pull a mark far out, and the centre too.", "Densities of states are of both spins, and are converged to about 5%, except beside narrow peaks and in dips. Those at the Fermi level are averaged over about 0.1 eV, so beside a steep edge they take in its tail.", "The rest of the states lies in shells that aren't named, such as most elements' outer s, or in no orbital, as between the atoms. Most metals' empty p shells aren't projected on, so their neighbours' counts and shares take in part of that weight.", "The empty d shell of Ca is projected on for the shares, and not for the counts.", "The d shell of Ca is wide enough to take in part of the neighbours' states, so its weight at the Fermi level can be too high.", "These states are calculated without spin–orbit coupling, which would split In 5p and Pt 5d."], "values": {"filled_shells": {"Pt 5d": {"electrons_per_atom": 9.4, "centre_eV": -3.38, "lower_mark_eV": -4.0, "upper_mark_eV": -2.3}, "In 5s": {"electrons_per_atom": 1.7, "centre_eV": -5.3, "lower_mark_eV": -6.0, "upper_mark_eV": -2.7}, "In 5p": {"electrons_per_atom": 3.7, "centre_eV": -1.23, "lower_mark_eV": -2.4, "upper_mark_eV": -0.3}}, "states_at_the_fermi_level_per_eV_per_atom": 0.62, "mean_states_per_eV_per_atom_in_ranges_from_the_fermi_level": {"−1.5 to 0 eV": 0.52, "−0.3 to 0 eV": 0.53, "0 to 0.3 eV": 0.7, "0 to 1.5 eV": 0.82}, "shares_at_the_fermi_level_percent": {"Ca 3d": 49, "In 5p": 21, "Pt 5d": 2, "In 5s": 1, "the rest": 27}, "states_at_the_fermi_level_per_eV_per_atom_of_its_element": {"Ca 3d": 0.46, "Pt 5d": 0.086, "In 5s": 0.023, "In 5p": 0.77}}, "structure": {"cell": {"a": 9.146, "b": 13.954, "c": 6.032, "beta": 110.63}, "sites": [["Ca", "8f", 0.1151, 0.17, 0.062], ["Ca", "8f", 0.2099, 0.4293, 0.3517], ["Pt", "4e", 0, 0.0012, 0.25], ["In", "4e", 0, 0.6322, 0.25]], "relaxed_in": "r²SCAN", "starting_structure": "a calculated one from the Alexandria database"}, "ground_state": {"method": "r²SCAN", "program": "our DFT code", "energy_above_hull_meV_per_atom": 57, "magnetic_order": "none"}, "notes_on_the_results": {"notes": ["Within 1.5 eV of the Fermi level the density of states, per eV and atom and averaged over about 0.1 eV, is highest (1.17) at +0.70 eV. Within 1.5 eV of the Fermi level it is lowest (0.43) at −0.40 eV."]}, "run_times": {"this_property": ["Our DFT code, r²SCAN single point with density of states, 2 runs (12 atoms, 175 k-points, 972-point k-mesh for the density of states): 55 s each on 16 vCPUs (AMD EPYC).", "Of these, the runs added for the analysis of the shells (methods run: r²SCAN) used 15 vCPU-minutes.", "Of these, the runs added for the analysis of the Fermi level (methods run: r²SCAN) used 15 vCPU-minutes.", "A calculation may also rest on runs that weren't added for it."]}}